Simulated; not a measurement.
{"guest": "As", "face": "Cu(110)", "about": "As in place of Cu, from the face inwards. That bears on whether it gathers at the face of a growing film of Cu, or is buried in it.", "method": "Plane-wave PAW DFT in VASP 6.6.1, with its usual datasets at 450 eV. rev-vdW-DF2 made the structures, from the proposals of the learned potential PET-MAD. RPBE, BEEF-vdW and r²SCAN+rVV10 are single points on those, with all lengths scaled to each one's own lattice. The face is an ideal one, in a small cell with no other defect, and energies are electronic unless they say otherwise. The slab is Cu54, 10.1 Å thick with its lowest 18 atoms held, in a cell of 0.55 nm² by 23.7 Å. Its k-mesh is 3×3 for structures and 7×7 for energies, which are extrapolated from a Gaussian smearing of 0.2 eV, and have a dipole correction. The slab's runs have no spin, and each state was tested for a magnet from one start in rev-vdW-DF2. Against rev-vdW-DF2's, lengths are +2.0% in RPBE, +1.6% in BEEF-vdW, -1.0% in r²SCAN+rVV10. The guest is counted from AsH3 less 3/2 H2, in the gas, and the atom that it replaces from solid Cu.", "search": "One Cu atom was replaced in each of 4 of its planes. At each site, PET-MAD relaxed 32 starts up to 1.5 Å off the site, and DFT the lowest one or two that stayed within 2.4 Å of it and left the other atoms on theirs. Any structure in which whole planes of the film had slid was set aside, even if lower, since these values are for the unfaulted film. The guest may be lower between the atoms, on top of the face, or where a neighbour has filled the site, none of which is sought here, and nor is any barrier.", "known_errors": ["Our check against measurements, mostly quoted ones, had only lone atoms in pure metals, with no halogen and only two on a lattice site. It added the interstitials' zero-point energies. For the deepest H's energy against the enthalpy of solution in the bulk, in 14 cases (H), rev-vdW-DF2 was off by a mean 0.11 eV (24% of their mean size), and by 21% in the changes between them, which met our mark. The first figure is 42% in RPBE, 52% in BEEF-vdW and 23% in r²SCAN+rVV10. For the face's state against the deepest, beside the enthalpy of segregation, in 15 cases (C, S, Si and H), rev-vdW-DF2 was off by a mean 0.29 eV (23% of their mean size), and by 56% in the changes between them, which missed our mark. The first figure is 25% in RPBE, 25% in BEEF-vdW and 30% in r²SCAN+rVV10. Those on a lattice site were off by 0.70 eV (50%) and 0.75 eV (79%), against measurements that we had marked beforehand as weak.", "In random samples, the differences between a case's states and tops moved by a mean 0.01 eV (1% of their mean size) and at most 0.10 eV, in 174 cases, with two more k-points each way in rev-vdW-DF2. Lone atoms' formation energies then moved by a mean 0.01 eV (1% of their mean size) and at most 0.14 eV, in 171 cases. The Bader charges' grid wasn't tested.", "Our DFT code, a second code with its own datasets, differed on the energies between states and tops by a mean 0.02 eV (1% of their mean size) and at most 0.14 eV, in 122 cases, and in r²SCAN+rVV10 by a mean 0.02 eV (1% of their mean size) and at most 0.15 eV, in 122 cases. It didn't repeat the formation energies.", "On lattice sites, a larger slab moved those differences in rev-vdW-DF2 by a mean 0.11 eV (13% of their mean size) and at most 0.53 eV, in 18 cases, and the formation energies by a mean 0.09 eV (5% of their mean size) and at most 0.59 eV, in 20 cases.", "Between the atoms, a larger slab moved those differences in rev-vdW-DF2 by a mean 0.08 eV (4% of their mean size) and at most 0.37 eV, in 9 cases, and the formation energies by a mean 0.05 eV (4% of their mean size) and at most 0.20 eV, in 9 cases.", "With three times the starts, on the same potential, 1 of 119 states and 1 of 15 tops were new or over 0.05 eV lower."], "sites": [{"site_under_the_outermost_atoms_Å": 0.0, "the_guest_lies": "in the site", "formation_energy_eV": {"rev-vdW-DF2": -1.82, "RPBE": -1.28, "BEEF-vdW": -1.58, "r²SCAN+rVV10": -1.89, "range": "0.61 eV, 37% of their mean size", "signs": "agree"}, "energy_over_that_at_3.7_Å_eV": {"rev-vdW-DF2": -1.32, "RPBE": -1.21, "BEEF-vdW": -1.18, "r²SCAN+rVV10": -1.58, "range": "0.40 eV, 30% of their mean size", "signs": "agree"}, "in_rev-vdW-DF2": {"move_off_the_site_Å": 0.19, "height_over_the_clean_face's_outermost_atoms_Å": 0.19, "nearest_neighbours_Å": {"Cu": [2.56, 2.56, 2.57, 2.57, 2.57, 2.57, 2.63]}, "bader_charge_e": -0.27, "largest_move_of_a_film_atom_Å": 0.04, "it_and_its_neighbours_Å": "As 0.00 0.00 0.19; Cu -0.86 2.41 0.04; Cu 0.86 -2.41 0.04; Cu 1.28 1.80 -1.13; Cu -1.28 -1.80 -1.13; Cu 2.12 -0.59 -1.14; Cu -2.12 0.59 -1.14; Cu 0.00 0.00 -2.44"}}, {"site_under_the_outermost_atoms_Å": 1.2, "the_guest_lies": "beside or over the vacancy, rather than in it", "formation_energy_eV": {"rev-vdW-DF2": -1.1, "RPBE": -0.68, "BEEF-vdW": -0.92, "r²SCAN+rVV10": -1.14, "range": "0.46 eV, 48% of their mean size", "signs": "agree"}, "energy_over_that_at_3.7_Å_eV": {"rev-vdW-DF2": -0.6, "RPBE": -0.61, "BEEF-vdW": -0.52, "r²SCAN+rVV10": -0.82, "range": "0.30 eV, 47% of their mean size", "signs": "agree"}, "in_rev-vdW-DF2": {"move_off_the_site_Å": 2.17, "height_over_the_clean_face's_outermost_atoms_Å": 1.01, "nearest_neighbours_Å": {"Cu": [2.38, 2.39, 2.39, 2.4]}, "bader_charge_e": -0.21, "largest_move_of_a_film_atom_Å": 0.08, "it_and_its_neighbours_Å": "As 0.00 0.00 1.01; Cu -2.08 0.58 0.00; Cu 1.26 1.76 0.01; Cu 2.06 -0.64 -0.01; Cu -1.21 -1.80 -0.01"}}, {"site_under_the_outermost_atoms_Å": 2.5, "the_guest_lies": "in the site", "formation_energy_eV": {"rev-vdW-DF2": -0.46, "RPBE": -0.02, "BEEF-vdW": -0.35, "r²SCAN+rVV10": -0.28, "range": "0.44 eV, 159% of their mean size", "signs": "too near zero to tell"}, "energy_over_that_at_3.7_Å_eV": {"rev-vdW-DF2": 0.04, "RPBE": 0.05, "BEEF-vdW": 0.05, "r²SCAN+rVV10": 0.03, "range": "0.02 eV, of values near zero", "signs": "too near zero to tell"}, "in_rev-vdW-DF2": {"move_off_the_site_Å": 0.02, "height_over_the_clean_face's_outermost_atoms_Å": -2.49, "nearest_neighbours_Å": {"Cu": [2.56, 2.56, 2.56, 2.57, 2.57, 2.58, 2.58, 2.58, 2.63, 2.63, 2.63, 2.64]}, "bader_charge_e": -0.22, "largest_move_of_a_film_atom_Å": 0.09, "it_and_its_neighbours_Å": "As 0.00 0.00 -2.49; Cu 0.00 0.00 -5.05; Cu 2.15 -0.61 -3.74; Cu -2.16 0.61 -3.74; Cu -1.30 -1.83 -3.74; Cu 1.30 1.83 -3.74; Cu 0.00 0.00 0.09; Cu 0.86 -2.43 -2.44; Cu -0.86 2.43 -2.44; Cu 2.14 -0.61 -1.09; Cu -2.14 0.62 -1.09; Cu -1.28 -1.82 -1.09; Cu 1.28 1.83 -1.09"}}, {"site_under_the_outermost_atoms_Å": 3.7, "the_guest_lies": "in the site", "formation_energy_eV": {"rev-vdW-DF2": -0.5, "RPBE": -0.07, "BEEF-vdW": -0.4, "r²SCAN+rVV10": -0.32, "range": "0.43 eV, 133% of their mean size", "signs": "agree"}, "in_rev-vdW-DF2": {"move_off_the_site_Å": 0.03, "height_over_the_clean_face's_outermost_atoms_Å": -3.71, "nearest_neighbours_Å": {"Cu": [2.57, 2.57, 2.57, 2.57, 2.58, 2.58, 2.6, 2.6, 2.6, 2.6, 2.62, 2.69]}, "bader_charge_e": -0.23, "largest_move_of_a_film_atom_Å": 0.14, "it_and_its_neighbours_Å": "As 0.00 0.00 -3.71; Cu -2.14 0.61 -2.42; Cu 2.14 -0.61 -2.42; Cu 1.29 1.82 -2.43; Cu -1.29 -1.82 -2.43; Cu -0.86 2.43 -3.71; Cu 0.86 -2.43 -3.71; Cu -2.15 0.61 -5.03; Cu 2.15 -0.61 -5.03; Cu -1.30 -1.83 -5.03; Cu 1.30 1.83 -5.03; Cu 0.00 0.00 -6.33; Cu 0.00 0.00 -1.02"}}], "run_times": ["rev-vdW-DF2 single points on a crystal at several volumes in VASP (1 atoms): 406 s on 16 vCPUs (AMD EPYC).", "RPBE single points on a crystal at several volumes in VASP (1 atoms): 24 s on 16 vCPUs (AMD EPYC).", "BEEF-vdW single points on a crystal at several volumes in VASP (1 atoms): 333 s on 16 vCPUs (AMD EPYC).", "r²SCAN+rVV10 single points on a crystal at several volumes in VASP (1 atoms): 81 s on 16 vCPUs (AMD EPYC).", "a search with the learned potential PET-MAD, 5 runs (54 atoms): 40 to 64 s each on 16 vCPUs (AMD EPYC, Intel Xeon).", "rev-vdW-DF2 relaxation of a slab in VASP, with the learned potential PET-MAD choosing the steps, 7 runs (54 atoms): 438 to 2,016 s each on 16 vCPUs (AMD EPYC, Intel Xeon).", "rev-vdW-DF2 single point on a slab in VASP, with Bader's charges by critic2, 5 runs (54 atoms): 1,024 to 1,208 s each on 16 vCPUs (AMD EPYC, Intel Xeon).", "RPBE, BEEF-vdW and r²SCAN+rVV10 single points on a slab in VASP, 5 runs (54 atoms): 3,755 to 7,184 s each on 16 vCPUs (AMD EPYC, Intel Xeon).", "rev-vdW-DF2 test for spin in VASP, 5 runs (54 atoms): 872 to 5,644 s each on 16 vCPUs (AMD EPYC).", "rev-vdW-DF2 relaxation of a molecule, and its single points in four functionals, in VASP, 2 runs (2 to 4 atoms): 132 to 254 s each on 16 vCPUs (AMD EPYC)."]}